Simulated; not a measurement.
{"formula": "Ti13O22", "space_group": "P-1", "property": "electric field gradients and quadrupole couplings", "method": {"name": "r²SCAN+U (U = 1.4 eV on Ti)", "program": "dft", "known_error": "In our tests on 74 crystals, none a known magnet or with a U, 83 quadrupole couplings lay typically 10% from the measured ones, but small ones can be far off, and in four salts with nearly degenerate d orbitals Fe's Mössbauer splittings were mostly 1.6 to 3 times too large."}, "notes": ["The gradients are for atoms at rest. Vzz is the tensor's principal value of largest size. A coupling is the size of eQVzz/h, for the isotope's tabulated quadrupole moment Q (Stone, IAEA, INDC(NDS)-0833, 2021). A site's number counts its element's sites in the structure's order.", "The gradients are those of the magnetic state, whose order, uneven filling of the orbitals or slight distortion can give a site a gradient or an asymmetry that the structure's symmetry forbids. Where it makes a site's atoms differ, the largest is given. An NQR line leaves out the hyperfine field of that order, which would split it.", "The remaining notes are on the crystal's structure and ground state.", "r²SCAN+U can choose the wrong magnetic order, or give one to a crystal that really has none.", "A U can give moments to a compound with one d electron that really has none, as it does the metal SrVO₃, and VO₂, whose ions really pair.", "With a U, an order of the d orbitals can distort a crystal far more than it really does."], "caution": "Some of these results are doubtful; see the notes after them.", "values": {"sites": {"Ti1": {"Vzz_1e21_V_per_m2": 4.51, "asymmetry": 0.26, "Vzz_axis": "at 25° to its shortest bond (to O)", "isotope": "49Ti", "quadrupole_coupling_size_MHz": 26.9, "highest_NQR_line_MHz": 5.73}, "Ti2": {"Vzz_1e21_V_per_m2": 3.47, "asymmetry": 0.09, "Vzz_axis": "at 20° to its shortest bond (to O)", "isotope": "49Ti", "quadrupole_coupling_size_MHz": 20.7, "highest_NQR_line_MHz": 4.44}, "Ti3": {"Vzz_1e21_V_per_m2": -3.42, "asymmetry": 0.78, "Vzz_axis": "at 34° to its shortest bond (to O)", "isotope": "49Ti", "quadrupole_coupling_size_MHz": 20.4, "highest_NQR_line_MHz": 4.1}, "Ti4": {"Vzz_1e21_V_per_m2": -3.65, "asymmetry": 0.39, "Vzz_axis": "at 33° to its shortest bond (to O)", "isotope": "49Ti", "quadrupole_coupling_size_MHz": 21.8, "highest_NQR_line_MHz": 4.6}, "Ti5": {"Vzz_1e21_V_per_m2": 5.56, "asymmetry": 0.51, "Vzz_axis": "at 23° to its shortest bond (to O)", "isotope": "49Ti", "quadrupole_coupling_size_MHz": 33.2, "highest_NQR_line_MHz": 6.93}, "Ti6": {"Vzz_1e21_V_per_m2": 1.6, "asymmetry": 0.86, "Vzz_axis": "at 53° to its shortest bond (to O)", "isotope": "49Ti", "quadrupole_coupling_size_MHz": 9.58, "highest_NQR_line_MHz": 1.89}, "Ti7": {"Vzz_1e21_V_per_m2": 5.59, "asymmetry": 0.47, "Vzz_axis": "at 27° to its shortest bond (to O)", "isotope": "49Ti", "quadrupole_coupling_size_MHz": 33.4, "highest_NQR_line_MHz": 6.99}, "Ti8": {"Vzz_1e21_V_per_m2": 3.35, "asymmetry": 0.51, "Vzz_axis": "at 20° to its shortest bond (to O)", "isotope": "49Ti", "quadrupole_coupling_size_MHz": 20.0, "highest_NQR_line_MHz": 4.18}, "Ti9": {"Vzz_1e21_V_per_m2": 3.37, "asymmetry": 0.91, "Vzz_axis": "at 24° to its shortest bond (to O)", "isotope": "49Ti", "quadrupole_coupling_size_MHz": 20.2, "highest_NQR_line_MHz": 3.93}, "Ti10": {"Vzz_1e21_V_per_m2": 7.26, "asymmetry": 0.33, "Vzz_axis": "at 66° to its shortest bond (to O)", "isotope": "49Ti", "quadrupole_coupling_size_MHz": 43.3, "highest_NQR_line_MHz": 9.19}, "Ti11": {"Vzz_1e21_V_per_m2": -2.65, "asymmetry": 0.48, "Vzz_axis": "at 48° to its shortest bond (to O)", "isotope": "49Ti", "quadrupole_coupling_size_MHz": 15.8, "highest_NQR_line_MHz": 3.3}, "Ti12": {"Vzz_1e21_V_per_m2": 5.52, "asymmetry": 0.55, "Vzz_axis": "at 29° to its shortest bond (to O)", "isotope": "49Ti", "quadrupole_coupling_size_MHz": 33.0, "highest_NQR_line_MHz": 6.85}, "Ti13": {"Vzz_1e21_V_per_m2": -3.31, "asymmetry": 0.79, "Vzz_axis": "at 34° to its shortest bond (to O)", "isotope": "49Ti", "quadrupole_coupling_size_MHz": 19.8, "highest_NQR_line_MHz": 3.96}, "Ti14": {"Vzz_1e21_V_per_m2": 4.73, "asymmetry": 0.64, "Vzz_axis": "at 36° to its shortest bond (to O)", "isotope": "49Ti", "quadrupole_coupling_size_MHz": 28.2, "highest_NQR_line_MHz": 5.79}, "O1": {"Vzz_1e21_V_per_m2": -2.37, "asymmetry": 0.43, "isotope": "17O", "quadrupole_coupling_size_MHz": 1.46, "highest_NQR_line_MHz": 0.425}, "O2": {"Vzz_1e21_V_per_m2": 2.32, "asymmetry": 0.42, "isotope": "17O", "quadrupole_coupling_size_MHz": 1.44, "highest_NQR_line_MHz": 0.417}, "O3": {"Vzz_1e21_V_per_m2": 0.66, "asymmetry": 0.59, "isotope": "17O", "quadrupole_coupling_size_MHz": 0.408, "highest_NQR_line_MHz": 0.116}, "O4": {"Vzz_1e21_V_per_m2": -1.69, "asymmetry": 0.81, "isotope": "17O", "quadrupole_coupling_size_MHz": 1.04, "highest_NQR_line_MHz": 0.285}, "O5": {"Vzz_1e21_V_per_m2": -1.6, "asymmetry": 0.69, "isotope": "17O", "quadrupole_coupling_size_MHz": 0.989, "highest_NQR_line_MHz": 0.276}, "O6": {"Vzz_1e21_V_per_m2": -1.82, "asymmetry": 0.83, "isotope": "17O", "quadrupole_coupling_size_MHz": 1.13, "highest_NQR_line_MHz": 0.307}, "O7": {"Vzz_1e21_V_per_m2": -1.89, "asymmetry": 0.76, "isotope": "17O", "quadrupole_coupling_size_MHz": 1.17, "highest_NQR_line_MHz": 0.322}, "O8": {"Vzz_1e21_V_per_m2": 0.94, "asymmetry": 0.44, "isotope": "17O", "quadrupole_coupling_size_MHz": 0.58, "highest_NQR_line_MHz": 0.168}, "O9": {"Vzz_1e21_V_per_m2": -3.24, "asymmetry": 0.18, "isotope": "17O", "quadrupole_coupling_size_MHz": 2.01, "highest_NQR_line_MHz": 0.598}, "O10": {"Vzz_1e21_V_per_m2": 0.78, "asymmetry": 0.71, "isotope": "17O", "quadrupole_coupling_size_MHz": 0.485, "highest_NQR_line_MHz": 0.135}, "O11": {"Vzz_1e21_V_per_m2": -1.91, "asymmetry": 0.32, "isotope": "17O", "quadrupole_coupling_size_MHz": 1.18, "highest_NQR_line_MHz": 0.347}, "O12": {"Vzz_1e21_V_per_m2": -2.43, "asymmetry": 0.34, "isotope": "17O", "quadrupole_coupling_size_MHz": 1.5, "highest_NQR_line_MHz": 0.441}, "O13": {"Vzz_1e21_V_per_m2": -0.9, "asymmetry": 0.72, "isotope": "17O", "quadrupole_coupling_size_MHz": 0.558, "highest_NQR_line_MHz": 0.154}, "O14": {"Vzz_1e21_V_per_m2": -2.8, "asymmetry": 0.15, "isotope": "17O", "quadrupole_coupling_size_MHz": 1.73, "highest_NQR_line_MHz": 0.518}, "O15": {"Vzz_1e21_V_per_m2": 1.47, "asymmetry": 0.5, "isotope": "17O", "quadrupole_coupling_size_MHz": 0.908, "highest_NQR_line_MHz": 0.261}, "O16": {"Vzz_1e21_V_per_m2": -1.18, "asymmetry": 0.38, "isotope": "17O", "quadrupole_coupling_size_MHz": 0.733, "highest_NQR_line_MHz": 0.214}, "O17": {"Vzz_1e21_V_per_m2": -1.56, "asymmetry": 0.65, "isotope": "17O", "quadrupole_coupling_size_MHz": 0.964, "highest_NQR_line_MHz": 0.27}, "O18": {"Vzz_1e21_V_per_m2": -1.84, "asymmetry": 0.79, "isotope": "17O", "quadrupole_coupling_size_MHz": 1.14, "highest_NQR_line_MHz": 0.312}, "O19": {"Vzz_1e21_V_per_m2": -1.57, "asymmetry": 0.64, "isotope": "17O", "quadrupole_coupling_size_MHz": 0.974, "highest_NQR_line_MHz": 0.273}, "O20": {"Vzz_1e21_V_per_m2": -0.4, "asymmetry": 0.34, "isotope": "17O", "quadrupole_coupling_size_MHz": 0.245, "highest_NQR_line_MHz": 0.072}, "O21": {"Vzz_1e21_V_per_m2": 2.24, "asymmetry": 0.4, "isotope": "17O", "quadrupole_coupling_size_MHz": 1.39, "highest_NQR_line_MHz": 0.404}, "O22": {"Vzz_1e21_V_per_m2": -2.32, "asymmetry": 0.24, "isotope": "17O", "quadrupole_coupling_size_MHz": 1.43, "highest_NQR_line_MHz": 0.425}}}, "structure": {"cell": {"a": 7.729, "b": 7.733, "c": 14.009, "alpha": 89.83, "beta": 89.86, "gamma": 83.89}, "sites": [["Ti", "1a", 0, 0, 0], ["Ti", "1h", 0.5, 0.5, 0.5], ["Ti", "2i", 0.0367, 0.4325, 0.1492], ["Ti", "2i", 0.0674, 0.4622, 0.3498], ["Ti", "2i", 0.0735, 0.1861, 0.8139], ["Ti", "2i", 0.1762, 0.8318, 0.6544], ["Ti", "2i", 0.1847, 0.0721, 0.186], ["Ti", "2i", 0.2254, 0.2288, 0.4997], ["Ti", "2i", 0.2766, 0.2768, 0.9999], ["Ti", "2i", 0.3112, 0.4296, 0.6869], ["Ti", "2i", 0.329, 0.6729, 0.1576], ["Ti", "2i", 0.4286, 0.3138, 0.3126], ["Ti", "2i", 0.4351, 0.0356, 0.8483], ["Ti", "2i", 0.4609, 0.063, 0.648], ["O", "2i", 0.0085, 0.2511, 0.4148], ["O", "2i", 0.0254, 0.9761, 0.7446], ["O", "2i", 0.0483, 0.2223, 0.0788], ["O", "2i", 0.1063, 0.6283, 0.24], ["O", "2i", 0.1075, 0.3846, 0.5977], ["O", "2i", 0.1189, 0.3887, 0.9016], ["O", "2i", 0.1251, 0.6045, 0.7429], ["O", "2i", 0.1375, 0.8614, 0.1021], ["O", "2i", 0.1989, 0.3026, 0.2482], ["O", "2i", 0.2241, 0.0494, 0.9201], ["O", "2i", 0.2345, 0.01, 0.5785], ["O", "2i", 0.2488, 0.4943, 0.0823], ["O", "2i", 0.278, 0.4549, 0.4183], ["O", "2i", 0.3034, 0.1994, 0.749], ["O", "2i", 0.355, 0.6455, 0.6079], ["O", "2i", 0.3672, 0.8897, 0.2376], ["O", "2i", 0.3804, 0.1175, 0.4014], ["O", "2i", 0.3886, 0.1181, 0.0979], ["O", "2i", 0.391, 0.8706, 0.7442], ["O", "2i", 0.4458, 0.294, 0.5769], ["O", "2i", 0.4767, 0.5242, 0.2403], ["O", "2i", 0.4935, 0.2503, 0.9174]], "relaxed_in": "r²SCAN+U (U = 1.4 eV on Ti)", "starting_structure": "a calculated one from the Materials Project"}, "ground_state": {"method": "r²SCAN+U", "program": "dft", "energy_above_hull_meV_per_atom": 38, "magnetic_order": "antiferromagnetic", "kind_of_order_is_decided_in_this_method": false}, "notes_on_the_results": {"notes": ["Where the asymmetry is near 1, Vzz's sign and axis say little.", "The remaining notes are on the crystal's structure and ground state.", "The crystal's relaxation began in space group Cmce with 70 atoms in the primitive cell, and didn't keep that symmetry.", "The magnetic order is undecided, since the lowest states are too close to rank with confidence.", "Against the structure on which the magnetic orders were first compared, the lowest one's relaxation shifts atoms by up to 0.09 Å.", "The electrons with a U may settle in several states, and this is the lowest that a search found in this cell."]}, "run_times": {"this_property": ["r²SCAN+U single point with electric field gradients (140 atoms, 24 k-points, spin-polarised): 21 min on 32 vCPUs (AMD EPYC)."]}}